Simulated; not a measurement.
{"formula": "Cu6Au2Ga", "space_group": "C2/m", "property": "electric field gradients and quadrupole couplings", "method": {"name": "r²SCAN", "program": "dft", "known_error": "These runs use's own PAW data, which differ from the ground state's."}, "notes": ["The gradients are for atoms at rest. Vzz is the tensor's principal value of largest size. A coupling is the size of eQVzz/h, for the isotope's tabulated quadrupole moment Q (Stone, IAEA, INDC(NDS)-0833, 2021). A site's number counts its element's sites in the structure's order.", "Spin–orbit coupling is left out, which can move the gradients at and beside Au. In our tests it moved some heavy elements' by next to nothing, and Bi's in Bi₂Se₃ by over half."], "caution": "Some of these results are doubtful; see the notes after them.", "values": {"sites": {"Cu1": {"Vzz_1e21_V_per_m2": -1.48, "asymmetry": 0.89, "isotope": "63Cu", "quadrupole_coupling_size_MHz": 7.87, "highest_NQR_line_MHz": 4.42}, "Cu2": {"Vzz_1e21_V_per_m2": -1.51, "asymmetry": 0.66, "isotope": "63Cu", "quadrupole_coupling_size_MHz": 8.04, "highest_NQR_line_MHz": 4.3}, "Au": {"Vzz_1e21_V_per_m2": -15.0, "asymmetry": 0.48, "Vzz_axis": "towards a neighbouring Au", "isotope": "197Au", "quadrupole_coupling_size_MHz": 198, "highest_NQR_line_MHz": 103}, "Ga": {"Vzz_1e21_V_per_m2": -9.58, "asymmetry": 0.48, "isotope": "69Ga", "quadrupole_coupling_size_MHz": 39.6, "highest_NQR_line_MHz": 20.6}}}, "structure": {"cell": {"a": 7.659, "b": 4.979, "c": 6.598, "beta": 103.25}, "sites": [["Cu", "4i", 0.2489, 0, 0.4931], ["Cu", "8j", 0.0342, 0.2541, 0.6871], ["Au", "4i", 0.318, 0, 0.9133], ["Ga", "2a", 0, 0, 0]], "relaxed_in": "r²SCAN", "starting_structure": "a calculated one from the Alexandria database"}, "ground_state": {"method": "r²SCAN", "program": "dft", "energy_above_hull_meV_per_atom": 75, "magnetic_order": "none"}, "notes_on_the_results": {"notes": ["By Löwdin's projections in the DFT code, Au's d orbitals hold 9.70 electrons, and dxy + dx²−y² − (dxz + dyz)/2 − dz² is +0.04, with z along the axis of Vzz. These counts move charge from anions to cations, so they compare only between sites with like neighbours, and to about 0.03 electron. A positive imbalance makes Vzz more positive, but uneven p orbitals, which aren't counted, often outweigh it.", "The gradient at Au is less sure than the known error says. Those of linear gold(I) were 11 to 38% too small, and those of square-planar gold(III) up to 1.9 mm/s off, most of all where the measured one is near zero.", "At Cu1, Cu2 and Ga, a coarser mesh of k-points may change the gradient by up to a quarter, or by 0.04 × 10²¹ V/m² where it is small.", "Where the asymmetry is near 1, Vzz's sign and axis say little."]}, "run_times": {"this_property": ["r²SCAN single point with electric field gradients (9 atoms, 3,388 k-points): 54 s on 16 vCPUs (Intel Xeon).", "r²SCAN single point with electric field gradients on a coarser k-mesh as a check (9 atoms, 1,568 k-points): 3.3 min on 4 vCPUs (Intel Xeon).", "r²SCAN single point (9 atoms, 726 k-points): 22 s on 16 vCPUs (AMD EPYC).", "Together these used 33 vCPU-minutes."]}}